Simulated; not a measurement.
{"formula": "Ta2PtSe7", "space_group": "C2/m", "property": "plasma frequency and Fermi velocity", "method": {"name": "r²SCAN+rVV10", "program": "The DFT code and BoltzTraP2 26.3.1", "known_error": "In our tests on 28 metals, its plasma frequencies missed the measured ones by 13% in the median and were mostly too high, most of all in the magnets Fe and FeSn, at 1.7 and 2.6 times the measured."}, "notes": ["BoltzTraP2 interpolated the bands from 1006 irreducible k-points. The sums over the Fermi surface are at 300 K, without spin–orbit coupling. The plasma frequency is Drude's, unscreened. All electrons are taken to have one mean free path λ, which isn't calculated. Correlations that make electrons heavier are left out."], "caution": "Some of these results are doubtful; see the notes after them.", "structure": {"cell": {"a": 14.217, "b": 3.547, "c": 18.822, "beta": 109.31}, "sites": [["Pt", "4i", 0.1899, 0, 0.2093], ["Ta", "4i", 0.2688, 0, 0.908], ["Ta", "4i", 0.3478, 0, 0.6016], ["Se", "4i", 0.0272, 0, 0.4187], ["Se", "4i", 0.0694, 0, 0.2934], ["Se", "4i", 0.1421, 0, 0.9891], ["Se", "4i", 0.2336, 0, 0.6955], ["Se", "4i", 0.2982, 0, 0.4475], ["Se", "4i", 0.3499, 0, 0.1706], ["Se", "4i", 0.4218, 0, 0.8717]], "relaxed_in": "r²SCAN+rVV10", "starting_structure": "a calculated one from the Materials Project"}, "values": {"plasma_frequency_eV": 0.95, "rms_fermi_velocity_1e5_m_per_s": 2.77, "resistivity_times_mean_free_path_1e-16_ohm_m2": 157, "lowest_plasma_frequency_eV": 0.42, "highest_plasma_frequency_eV": 1.34, "resistivity_times_mean_free_path_along_best_axis_1e-16_ohm_m2": 85.5, "resistivity_times_mean_free_path_along_worst_axis_1e-16_ohm_m2": 703}, "ground_state": {"method": "r²SCAN+rVV10", "program": "dft", "energy_above_hull_meV_per_atom": 4, "magnetic_order": "none"}, "notes_on_the_results": {"notes": ["The plasma frequency is 1.34 eV along b, 0.87 at 8° from a and 0.42 at 8° from the normal to the ab plane, with a root mean square of 0.95. On their own k-mesh, these sums have 0.10 states per eV and atom at the Fermi level.", "The resistivity times λ is 85.5 × 10⁻¹⁶ Ω m² along b, 168 at 5° from a and 703 at 5° from the normal to the ab plane, with a harmonic mean of 157.", "In this method it has few carriers, whose number rests on a slight overlap of the bands, so these figures are only rough."]}, "run_times": {"this_property": ["r²SCAN+rVV10 single point with band energies, 8 runs (20 atoms, 144 k-points): from 30 s (bands at 62 k-points) to 2.2 min (bands at 503 k-points) on 16 vCPUs, summing to 9.6 min.", "BoltzTraP2, band interpolation and Boltzmann transport, 4 runs (20 atoms, 6 bands): from 2 s (62 irreducible k-points) to 5 s (1,006 irreducible k-points) on 4 vCPUs (AMD EPYC), summing to 11 s.", "Together these used 2.6 vCPU-hours."]}}